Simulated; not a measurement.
{"formula": "Hf3ZrN2", "space_group": "C2/m", "property": "optical response and colour of a metal", "method": {"name": "r²SCAN", "program": "dft", "known_error": "In our tests on 21 metals, its reflectance near 633 nm missed the measured one by 4 percentage points in the median, but by 19 to 28 in copper, TiN and AuAl₂, and in an earlier test by 38 in VN."}, "notes": ["The spectrum is that of independent particles, without local fields or spin–orbit coupling. The free electrons' damping isn't calculated, but taken as 0.1 eV. The transitions between bands are smeared by 0.1 eV, and their lifetimes, which would smooth peaks and dips, are left out.", "A reflectance is a flat surface's at normal incidence, and the colour is that of its mirror reflection in daylight. They and ε are means over polarisations. The film is free-standing and has that mean ε, and the sunlight is AM1.5G. The sphere is far smaller than the wavelength, and a value for a range is a mean over photon energy.", "The lowest plasmon is taken as the first energy at which ε₁ rises through zero with an ε₂ under 2, or under 5 if that zero is sharp. The strongest peak of energy loss can lie far higher. Over 8 eV ε₁ often grazes zero, so the plasmon can be many eV wide, and another zero could have counted. Its energy hasn't been tested against measurement."], "structure": {"cell": {"a": 11.806, "b": 3.243, "c": 11.224, "beta": 118.53}, "sites": [["Hf", "4i", 0.1273, 0, 0.4808], ["Hf", "4i", 0.1282, 0, 0.9802], ["Hf", "4i", 0.3719, 0, 0.2697], ["Zr", "4i", 0.3751, 0, 0.772], ["N", "4i", 0.2492, 0, 0.8762], ["N", "4i", 0.2527, 0, 0.3787]], "relaxed_in": "r²SCAN", "starting_structure": "a calculated one from the Alexandria database"}, "values": {"unscreened_plasma_energy_of_free_electrons_eV": 3.4, "least_unscreened_plasma_energy_over_polarisations_eV": 2.86, "polarisation_of_plasmon_and_onset": "in the direction in which the crystal conducts best", "lowest_plasmon_eV": 16.62, "interband_onset_eV": null, "reflectance_percent": {"450 nm": 42, "550 nm": 45, "633 nm": 44, "650 nm": 44}, "permittivity_at_633_nm": {"ε1": 5.7, "ε2": 14}, "interband_ε2": {"0.5 eV": 18, "0.75 eV": 19, "1 eV": 21, "1.25 eV": 20, "1.5 eV": 13, "2 eV": 15, "3 eV": 10, "5 eV": 7.0}, "colour_CIELAB": {"L*": 73, "a*": -1, "b*": 3, "C*": 3}, "sunlight_absorbed_by_an_opaque_piece_percent": 52, "daylight_through_a_10_nm_film_percent": 31, "width_of_hyperbolic_range_eV": 0.0, "absorption_of_a_small_sphere_in_water_um2_per_um3": {"400 to 700 nm": 17, "700 to 1350 nm": 7.3}, "mean_interband_ε2_from_800_to_2500_nm": 18}, "ground_state": {"method": "r²SCAN", "program": "dft", "energy_above_hull_meV_per_atom": 9, "magnetic_order": "none"}, "notes_on_the_results": {"notes": ["The free electrons' plasma energy is 3.40 eV (3.7 nearly perpendicular to the bc plane, 3.6 along b and 2.9 at 5° from c). The plasmon is given for light polarised in the direction in which the crystal conducts best. That polarisation's ε₁ first rises through zero at 1.77 eV, but with an ε₂ of 14 that is too damped to count as a plasmon. The lowest zero that is sharp, or has little loss, is the plasmon at 16.62 eV.", "For light polarised in the direction in which the crystal conducts best, the ε₂ of the transitions between bands is already over 1 at 0.3 eV, the lowest energy that is looked at, so no onset is given. A clear window, in which it stays under 1 just above the plasmon, is looked for only where the plasmon lies under 5 eV.", "At 633 nm, depending on the polarisation, the reflectance runs from 43 to 46%, a contrast of 3 points.", "The absorption of a small sphere of it in water has no strong, clear peak between 0.5 and 5 eV, but rises to 48 μm² per μm³ by 5 eV. The sphere's plasmon needs ε₁ near −3.5 and a small ε₂.", "From 2.57 eV to 3.89 eV, ε₁ is negative for one polarisation and positive for another, and that is the widest of several such stretches. But to count as hyperbolic it has to be larger in size than ε₂ in both, and no such range is 0.05 eV wide. Within that stretch it comes nearest at 3.00 eV, where ε is −0.64 + 9.8i perpendicular to the bc plane and 3.4 + 11i along b."]}, "run_times": {"this_property": ["r²SCAN single point with independent-particle optics (12 atoms, 400 k-points, 98 empty bands): 50 min on 16 vCPUs (AMD EPYC)."]}}